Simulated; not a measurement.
{"formula": "Fr2BaAm2O7", "space_group": "I4/mmm", "property": "relaxed structure and formation energy", "method": {"name": "r²SCAN", "program": "dft", "known_error": "On compounds of Pa to Cm in our tests, with or without rVV10, it missed over 50 measured formation enthalpies by 0.07 to 0.08 eV per atom and 147 volumes by 2.2% on average."}, "notes": ["DFT took every step of the relaxation. No distortion of lower symmetry was looked for, except any that an order of spins or orbitals brings, so the crystal may be unstable against one.", "The values with spin–orbit coupling rest on a further run, with no atom moved and the spins started along c. All the others leave it out. With Pa to Cm we haven't tested the coupling's effect on the formation energy against measurement, and it can differ much between functionals and between programs.", "The hull is built from a list of measured and predicted phases of these elements, in the same method. Most of those were relaxed by a learned potential and then loosely by DFT, which in a few left the potential's cell as it was.", "The density takes Am's mass number as 243.", "A label such as O1 counts that element's sites, in the structure's order.", "Our list of phases has no other structure of this formula, so none was compared.", "Nearly all the compounds of Am and Fr from which the hull is built are copies of like elements' compounds, so a missing competing phase is likelier than usual.", "A partly filled 5f shell has several states in r²SCAN, and a calculation can end in one that is up to 0.1 eV per atom above the lowest, with another gap and another ranking of the magnetic orders. In our tests against measurement, r²SCAN bound trivalent americium too weakly, by about 0.8 eV for each Am atom, and tetravalent by 0.4. So it can make americium divalent where it really isn't.", "The moments on americium are the spins alone, without the orbital moment. In trivalent americium, the usual kind, the orbital moment cancels the spin, so americium may really have no moment.", "Francium and americium have no stable isotopes, so this crystal is radioactive.", "Its gap is called direct or indirect in the zone of the magnetic cell, which is twice as large as the crystal's primitive cell and folds its bands. r²SCAN puts the filled 5f levels of americium too high and the empty ones too low, so the real gap may be much wider than r²SCAN's, as it was by 1.5 to 2 eV in our tests of three dioxides.", "With spin–orbit coupling a gap in r²SCAN is usually too narrow, so it needn't be nearer the real one than the gap without.", "r²SCAN can choose the wrong magnetic order, or give one to a crystal that really has none."], "structure": {"cell": {"a": 4.365, "c": 24.132}, "sites": [["Fr", "4e", 0, 0, 0.1906], ["Ba", "2a", 0, 0, 0], ["Am", "4e", 0, 0, 0.4116], ["O", "2b", 0, 0, 0.5], ["O", "4e", 0, 0, 0.3303], ["O", "8g", 0, 0.5, 0.0817]], "relaxed_in": "r²SCAN", "before_relaxation": {"source": "a guess, made by putting other elements into another crystal's structure, with its cell estimated from like compounds, by learned potentials and a fit to DFT's volumes", "left_out_as_compressed": true, "compared_with": "the relaxed cell, which is over 3% larger"}}, "values": {"formation_energy_eV_per_atom": -2.509, "energy_above_hull_meV_per_atom": 0, "band_gap_eV": 1.16, "gap_is_direct": true, "least_direct_gap_eV": 1.16, "density_g_per_cm3": 8.53, "volume_Å3_per_atom": 19.16, "magnetic_order": "antiferromagnetic", "kind_of_order_is_decided_in_this_method": true, "net_moment_μB_per_formula_unit": 0.0, "formation_energy_with_spin_orbit_eV_per_atom": -2.61, "band_gap_with_spin_orbit_eV": 0.91, "dimensions_of_bonding": 3, "is_polar": false, "nearest_neighbours_Å": {"Am–O": 1.96, "Ba–O": 2.94, "Fr–O": 3.13}, "neighbours": {"Fr": "9 O (4 at 3.13, 1 at 3.37 and 4 at 3.42 Å)", "Ba": "12 O (8 at 2.94 and 4 at 3.09 Å) [BaO₁₂ cuboctahedron]", "Am": "6 O (1 at 1.96, 1 at 2.13 and 4 at 2.19 Å) [AmO₆ octahedron, uneven bonds, angles 86 to 94°]", "O1": "2 Am at 2.13 Å (180° apart) and 4 Ba at 3.09 Å", "O2": "1 Am at 1.96 Å and 5 Fr (4 at 3.13 and 1 at 3.37 Å)", "O3": "2 Am at 2.19 Å (172° apart), 2 Ba at 2.94 Å and 2 Fr at 3.42 Å"}, "shortest_distances_of_other_pairs_Å": {"Ba–Am": 3.75, "Fr–Am": 3.95}, "lowest_mixture_of_other_formulas": [{"formula": "Fr2AmO4", "space_group": "I4/mmm", "share_of_atoms": 0.583, "formation_energy_eV_per_atom": -2.06, "structure_is_by_analogy": true}, {"formula": "BaAmO3", "space_group": "R-3c", "share_of_atoms": 0.417, "formation_energy_eV_per_atom": -3.08, "structure_is_by_analogy": true}], "energy_above_that_mixture_meV_per_atom": -24}, "notes_on_the_results": {"notes": ["Through its 12 O, Ba shares faces with 4 Ba and 8 Am, and corners with 4 Ba. Through its 6 O, Am shares faces with 4 Ba, and corners with 5 Am (Am–O–Am 172 to 180°). That count leaves out Fr.", "The formation energy is relative to bcc Fr (a calculated form, as the solid has never been made), bcc Ba, distorted double hcp Am (antiferromagnetic in r²SCAN, unlike the real metal) and O₂ molecules.", "The relaxed crystal is itself among the listed phases, one built by analogy with a form of Cs₂BaU₂O₇."]}, "run_times": {"relaxation_and_ground_state": ["r²SCAN single point, 9 runs (spin-polarised): from 40 s (12 atoms, 49 k-points) to 1.7 min (12 atoms, 243 k-points) on 4 vCPUs (Intel Xeon), summing to 10 min.", "r²SCAN single point, 13 runs (spin-polarised): from 21 s (12 atoms, 49 k-points) to 2.0 min (24 atoms, 100 k-points, light settings) on 16 vCPUs, summing to 10 min.", "r²SCAN relaxation, 2 runs (spin-polarised): 99 s (12 atoms, 100 k-points, 9 steps) and 1.9 min (24 atoms, 24 k-points, 6 steps) on 16 vCPUs (Intel Xeon).", "r²SCAN single point with band energies, 7 runs (24 atoms, spin-polarised): from 30 s (24 k-points, bands at 13 k-points) to 2.1 min (100 k-points, bands at 50 k-points) on 16 vCPUs (Intel Xeon), summing to 8.5 min.", "r²SCAN+SOC single point with band energies, 2 runs (24 atoms, 24 k-points): 10 min (bands at 13 k-points) and 54 min (with a search for the band edges over many further k-points) on 16 vCPUs (Intel Xeon).", "Together these used 24 vCPU-hours."]}}